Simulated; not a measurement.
{"formula": "LuCo2Ge2", "space_group": "I4/mmm", "property": "phonon-limited electrical resistivity", "method": {"name": "An attempt at harmonic phonons and their coupling to each spin's electrons by linear response in PBEsol, without spin–orbit coupling", "program": "dft", "known_error": "It leaves out magnons and disorder of the spins, and in our tests it gave 0.24 to 0.79 times the measured resistivities of seven magnets that are ordered at 300 K, and Fe's current a polarisation of 21%, against 77% measured in a film (arXiv:2412.20531)."}, "notes": ["It's in PBEsol since we don't run r²SCAN's linear response on magnets."], "caution": "The crystal's structure or ground state is in some doubt; see the notes after the results.", "values": {"resistivity_300K_microohm_cm": null}, "structure": {"cell": {"a": 3.892, "c": 9.997}, "sites": [["Lu", "2a", 0, 0, 0], ["Co", "4d", 0, 0.5, 0.25], ["Ge", "4e", 0, 0, 0.3745]], "relaxed_in": "r²SCAN", "starting_structure": "a calculated one from the Materials Project"}, "ground_state": {"method": "r²SCAN", "program": "dft", "energy_above_hull_meV_per_atom": 0, "magnetic_order": "antiferromagnetic"}, "notes_on_the_results": {"notes": ["No value is given. PBEsol loses its moments, so the response would be of another state than the ground state's. Either state may be the real one.", "The remaining notes are on the crystal's structure and ground state.", "DFT often gives a metal weak moments that the real one lacks, so this one's may not be real."]}, "run_times": {"this_property": ["PBEsol single point, 3 runs (10 atoms): from 7 s (64 k-points, spin-polarised) to 16 s (588 k-points, spin-polarised) on 4 vCPUs (AMD EPYC), summing to 39 s.", "PBEsol relaxation (10 atoms, 256 k-points, 6 steps): 19 s on 4 vCPUs (AMD EPYC).", "Together these used 3.9 vCPU-minutes."]}}